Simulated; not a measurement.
{"formula": "Fe2AlCl8", "space_group": "C2/m", "property": "electric field gradients and quadrupole couplings", "method": {"name": "r²SCAN+U+rVV10 (U = 2.5 eV on Fe)", "program": "dft", "known_error": "In our tests on 74 crystals, none a known magnet or with a U, 83 quadrupole couplings lay typically 10% from the measured ones, but small ones can be far off, and in four salts with nearly degenerate d orbitals Fe's Mössbauer splittings were mostly 1.6 to 3 times too large."}, "notes": ["The gradients are for atoms at rest. Vzz is the tensor's principal value of largest size. A coupling is the size of eQVzz/h, for the isotope's tabulated quadrupole moment Q (Stone, IAEA, INDC(NDS)-0833, 2021). A site's number counts its element's sites in the structure's order.", "The gradients are those of the magnetic state, whose order, uneven filling of the orbitals or slight distortion can give a site a gradient or an asymmetry that the structure's symmetry forbids. Where it makes a site's atoms differ, the largest is given. An NQR line leaves out the hyperfine field of that order, which would split it.", "The remaining notes are on the crystal's structure and ground state.", "In our tests on five chlorides and bromides, the gap in r²SCAN with a U was up to 1.5 eV too narrow.", "r²SCAN+U+rVV10 can choose the wrong magnetic order, or give one to a crystal that really has none."], "caution": "The crystal's structure or ground state is in some doubt; see the notes after the results.", "values": {"sites": {"Fe": {"Vzz_1e21_V_per_m2": 6.03, "asymmetry": 0.46}, "Al": {"Vzz_1e21_V_per_m2": 1.1, "asymmetry": 0.16, "isotope": "27Al", "quadrupole_coupling_size_MHz": 3.91, "highest_NQR_line_MHz": 1.17}, "Cl1": {"Vzz_1e21_V_per_m2": 12.6, "asymmetry": 0.78, "Vzz_axis": "at 28° to its shortest bond (to Fe)", "isotope": "35Cl", "quadrupole_coupling_size_MHz": 24.9, "highest_NQR_line_MHz": 13.7}, "Cl2": {"Vzz_1e21_V_per_m2": 9.35, "asymmetry": 0.02, "Vzz_axis": "towards a neighbouring Fe", "isotope": "35Cl", "quadrupole_coupling_size_MHz": 18.5, "highest_NQR_line_MHz": 9.23}, "Cl3": {"Vzz_1e21_V_per_m2": -10.6, "asymmetry": 0.55, "Vzz_axis": "at 90° to its shortest bond (to Al)", "isotope": "35Cl", "quadrupole_coupling_size_MHz": 20.9, "highest_NQR_line_MHz": 11.0}}}, "structure": {"cell": {"a": 13.082, "b": 7.032, "c": 5.957, "beta": 89.78}, "sites": [["Fe", "4i", 0.1642, 0, 0.4129], ["Al", "2a", 0, 0, 0], ["Cl", "4i", 0.1563, 0, 0.795], ["Cl", "4i", 0.324, 0, 0.3196], ["Cl", "8j", 0.0689, 0.2311, 0.231]], "relaxed_in": "r²SCAN+U+rVV10 (U = 2.5 eV on Fe)", "starting_structure": "a calculated one from the Alexandria database"}, "ground_state": {"method": "r²SCAN+U+rVV10", "program": "dft", "energy_above_hull_meV_per_atom": 133, "magnetic_order": "antiferromagnetic", "kind_of_order_is_decided_in_this_method": false}, "notes_on_the_results": {"notes": ["By Löwdin's projections, Cl1's p orbital along the axis of Vzz holds 1.70 electrons, and the two across it 1.90 each on average; Cl2's p orbital along the axis of Vzz holds 1.74 electrons, and the two across it 1.90 each on average; Cl3's p orbital along the axis of Vzz holds 1.93 electrons, and the two across it 1.76 each on average. These counts move charge from anions to cations, so they compare only between sites with like neighbours, and to about 0.03 electron. In our tests an imbalance of under 0.2 electron followed the gradient poorly.", "The remaining notes are on the crystal's structure and ground state.", "The crystal's relaxation moved far from the starting structure.", "The magnetic order is undecided, since the lowest states are too close to rank with confidence.", "The electrons with a U may settle in several states, and this is the lowest that a search found in this cell."]}, "run_times": {"this_property": ["r²SCAN+U+rVV10 single point with electric field gradients, 2 runs (22 atoms, spin-polarised): 2.7 min (168 k-points) and 3.4 min (360 k-points) on 16 vCPUs (Intel Xeon).", "r²SCAN+U+rVV10 single point (22 atoms, 168 k-points, spin-polarised): 3.6 min on 16 vCPUs (Intel Xeon).", "Together these used 2.6 vCPU-hours."]}}